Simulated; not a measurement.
{"series": "CH3C(C)NH2* → CH2C(C)NH2* + H*, on the clean faces of conductors", "what_changes": "the face", "about": "These values are gathered from the members' own records, and the series may have further members that aren't given here. A pair of members is compared in the methods that have both. The methods disagree on it if two put it in opposite orders, each by more than any stated margin, and it's otherwise too close to tell if one is within that margin. Signs are counted likewise. A percentage is null where the mean size is within the margin. Agreement between methods doesn't show that they're right.", "quantities": [{"quantity": "the reaction's energy, in eV", "methods_and_checks": ["Plane-wave PAW DFT. rev-vdW-DF2 made the structures and vibrations, from starts that learned potentials proposed, and r²SCAN+rVV10, optB88-vdW and RPBE are single points on those structures. optB88-vdW is close kin to rev-vdW-DF2, so their agreement shows little, and RPBE has no dispersion, so it binds large fragments too weakly. A star marks what is adsorbed. Each fragment is alone in its cell on a clean face, where a film that grows is crowded and rough. Energies are electronic, with no zero-point energy unless they say so. Against 9 binding energies of H, O and small molecules on Ru, Rh and Ir, derived from measurements, the mean absolute error was 0.33 eV (29% of the mean size) in rev-vdW-DF2, 0.49 (43%) in r²SCAN+rVV10, 0.33 (29%) in optB88-vdW and 0.29 (25%) in RPBE. In rev-vdW-DF2, all of them were too strong. RPBE's error is mostly that of NH₃ and two alkanes, which it binds too weakly or not at all. In rev-vdW-DF2, 7 differences between them of over 0.2 eV (0.61 on average) were 25% off, and 100% had the right sign. So rev-vdW-DF2 missed our pass mark (0.2 eV and 25%, with differences under 50% off and 85% right in sign). Trends between faces are barely tested. No measured case had a halogen, a precursor or a large ligand, or was on Mo or a compound."], "members": [{"member": "Co(0001)", "rev-vdW-DF2": 0.09, "r²SCAN+rVV10": -0.06, "optB88-vdW": 0.2, "RPBE": 0.23}, {"member": "CoSi₂(110)", "rev-vdW-DF2": 0.34, "r²SCAN+rVV10": 0.08, "optB88-vdW": 0.49, "RPBE": 0.98}], "agreement": {"margin": 0.05, "all methods but RPBE": {"on_each_member's_sign": {"agree": 1, "disagree": 1}, "on_each_pair's_order": {"agree": 1, "disagree": 0}}, "all methods": {"on_each_member's_sign": {"agree": 1, "disagree": 1}, "on_each_pair's_order": {"agree": 1, "disagree": 0}}, "r²SCAN+rVV10 against rev-vdW-DF2": {"on_each_member's_sign": {"agree": 1, "disagree": 1}, "on_each_pair's_order": {"agree": 1, "disagree": 0}, "mean_difference": -0.205, "mean_absolute_difference_as_percent_of_the_mean_size": 95.3, "mean_absolute_difference_in_changes_between_members_as_percent_of_their_mean_size": 44.0}, "optB88-vdW against rev-vdW-DF2": {"on_each_member's_sign": {"agree": 2, "disagree": 0}, "on_each_pair's_order": {"agree": 1, "disagree": 0}, "mean_difference": 0.13, "mean_absolute_difference_as_percent_of_the_mean_size": 60.5, "mean_absolute_difference_in_changes_between_members_as_percent_of_their_mean_size": 16.0}, "RPBE against rev-vdW-DF2": {"on_each_member's_sign": {"agree": 2, "disagree": 0}, "on_each_pair's_order": {"agree": 1, "disagree": 0}, "mean_difference": 0.39, "mean_absolute_difference_as_percent_of_the_mean_size": 181.4, "mean_absolute_difference_in_changes_between_members_as_percent_of_their_mean_size": 200.0}}}, {"quantity": "the barrier, as the rise from the reactants to the highest of them, the top and the products, in eV", "methods_and_checks": ["Plane-wave PAW DFT. rev-vdW-DF2 made the structures and vibrations, from starts that learned potentials proposed, and r²SCAN+rVV10, optB88-vdW and RPBE are single points on those structures. optB88-vdW is close kin to rev-vdW-DF2, so their agreement shows little, and RPBE has no dispersion, so it binds large fragments too weakly. A star marks what is adsorbed. Each fragment is alone in its cell on a clean face, where a film that grows is crowded and rough. Energies are electronic, with no zero-point energy unless they say so. Against 15 barriers of small molecules on Ru, Rh, Ir and NiAl, derived from measurements (three are those of functionals that match molecular beams, one of them RPBE), the mean absolute error was 0.41 eV (46% of the mean size) in rev-vdW-DF2, 0.50 (55%) in r²SCAN+rVV10, 0.35 (39%) in optB88-vdW and 0.16 (18%) in RPBE. On average rev-vdW-DF2 put the 7 from the gas 0.56 eV (77%) too low, the 5 splittings on the surface 0.29 eV (31%) too low and the 3 recombinations 0.28 eV (22%) too high. In rev-vdW-DF2, 29 differences between them of over 0.2 eV (0.87 on average) were 58% off, and 86% had the right sign. So rev-vdW-DF2 missed our pass mark (0.2 eV and 25%, with differences under 50% off and 85% right in sign). RPBE met it. Trends between faces are barely tested. No measured case had a halogen, a precursor or a large ligand, or was on Mo or a silicide."], "members": [{"member": "Co(0001)", "note": "The top had the program's warning on its electronic state: unconfirmed state.", "rev-vdW-DF2": 1.04, "r²SCAN+rVV10": 0.98, "optB88-vdW": 1.13, "RPBE": 1.24}, {"member": "CoSi₂(110)", "rev-vdW-DF2": 1.12, "r²SCAN+rVV10": 1.1, "optB88-vdW": 1.2, "RPBE": 1.4}], "agreement": {"margin": 0.05, "all methods but RPBE": {"on_each_member's_sign": {"agree": 2, "disagree": 0}, "on_each_pair's_order": {"agree": 1, "disagree": 0}}, "all methods": {"on_each_member's_sign": {"agree": 2, "disagree": 0}, "on_each_pair's_order": {"agree": 1, "disagree": 0}}, "r²SCAN+rVV10 against rev-vdW-DF2": {"on_each_member's_sign": {"agree": 2, "disagree": 0}, "on_each_pair's_order": {"agree": 1, "disagree": 0}, "mean_difference": -0.04, "mean_absolute_difference_as_percent_of_the_mean_size": 3.7, "mean_absolute_difference_in_changes_between_members_as_percent_of_their_mean_size": 50.0}, "optB88-vdW against rev-vdW-DF2": {"on_each_member's_sign": {"agree": 2, "disagree": 0}, "on_each_pair's_order": {"agree": 1, "disagree": 0}, "mean_difference": 0.085, "mean_absolute_difference_as_percent_of_the_mean_size": 7.9, "mean_absolute_difference_in_changes_between_members_as_percent_of_their_mean_size": 12.5}, "RPBE against rev-vdW-DF2": {"on_each_member's_sign": {"agree": 2, "disagree": 0}, "on_each_pair's_order": {"agree": 1, "disagree": 0}, "mean_difference": 0.24, "mean_absolute_difference_as_percent_of_the_mean_size": 22.2, "mean_absolute_difference_in_changes_between_members_as_percent_of_their_mean_size": 100.0}}}]}